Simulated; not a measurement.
{"material": "amorphous Al₅₆Mg₂₅Si₁₁Ti₈ oxide", "family": "silicate, aluminate and oxynitride glasses", "design": {"Al": 56, "Mg": 25, "Sr": 0, "La": 0, "Y": 0, "Sc": 0, "Ta": 0, "Ti": 8, "nitrogen": 0}, "nominal_atomic_percent": {"Al": 22.67, "Mg": 10.12, "Si": 4.45, "Ti": 3.24, "O": 59.51}, "method": "A learned potential (a NEP fitted to r²SCAN) cooled 16 melts of about 399 atoms from 3378 K at 7 K/ps in LAMMPS. Anions were kept from pairing in the melts, and any percentage of N in the name is of the anions. The densities and neighbours are the potential's, at 300 K, over the 16 that stayed amorphous. The mean coordination counts the anions around a cation, which lie within 2.4 Å of Al, 2.7 Å of Mg, 2.1 Å of Si and 2.55 Å of Ti. The neighbours are counted in the same way. The rest are means over small cells, which the potential quenched faster. r²SCAN in the DFT code relaxed the atoms without spin, in a cell whose volume the potential had set, and HSE06 was run on the result. A gap lies between a cell's highest filled and lowest empty levels at Γ, so tail and defect states count. The formation energy is from the elements' crystals and O₂ and N₂ molecules, with no correction. The quench is many orders of magnitude faster than any real melt's, and the glass has no hydrogen or pores, so a deposited film may be denser or lighter. This composition may crystallise or unmix when it is really melted.", "check_against_measurements": {"summary": "This method's density was compared with 56 measurements on bulk silicate, aluminate and oxynitride glasses, of which 23 were new after the potential's last refit. It was 4% low on average and 11% low at worst, in the only glass with Ta, and a change between two glasses was off by 3.7% (root mean square). Only one glass had Ti, and every one with nitrogen also had Mg, Sr, Sc, Y or La. The number density is the same quantity over the known mean mass, so it has the same errors. No deposited film was compared, and nor was any gap, formation energy or coordination number.", "properties": {"density": {"bar": "met", "least_change_taken_as_resolved": "8%"}, "number density": {"bar": "met", "least_change_taken_as_resolved": "8%"}}}, "density_g_per_cm3": {"mean": 2.896, "standard_error": 0.015}, "atoms_per_nm3": {"mean": 83.445, "standard_error": 0.433}, "mean_coordination": {"mean": 4.506, "standard_error": 0.018}, "formation_energy_ev_per_atom": {"mean": -3.051, "standard_error": 0.006}, "r2scan_gap_ev": {"mean": 3.098, "standard_error": 0.129}, "hse06_gap_ev": {"mean": 4.46, "standard_error": 0.137}, "each_glass_density_g_per_cm3": [2.945, 2.869, 2.931, 2.897, 2.786, 2.904, 2.914, 2.944, 3.007, 2.952, 2.9, 2.928, 2.786, 2.825, 2.866, 2.882], "neighbours": {"Al": {"O": {"number": 4.331, "distance_angstrom": 1.811}}, "Mg": {"O": {"number": 4.907, "distance_angstrom": 2.098}}, "Si": {"O": {"number": 4.011, "distance_angstrom": 1.635}}, "Ti": {"O": {"number": 5.159, "distance_angstrom": 1.952}}}, "small_cells": {"asked": 6, "relaxed": 6, "with_hse06": 6, "whose_relaxation_ended_early": 0, "with_crystalline_order": 0}, "run_times": ["a learned potential's quench at 7 K/ps in LAMMPS, 4 melts to a run, 4 runs (398 to 402 atoms): 4,124 to 4,198 s each on 4 vCPUs (AMD EPYC).", "a learned potential's quench of 6 small cells in LAMMPS (79 atoms): 219 s on 4 vCPUs (AMD EPYC).", "r²SCAN relaxation, 6 runs (79 atoms): 30 to 58 s each on 16 vCPUs (AMD EPYC, Intel Xeon).", "r²SCAN single point, 6 runs (79 atoms): 7 to 17 s each on 16 vCPUs (AMD EPYC, Intel Xeon).", "HSE06 single point, 6 runs (79 atoms): 14 to 39 s each on 16 vCPUs (AMD EPYC, Intel Xeon)."]}